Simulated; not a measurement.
{"formula": "Hf6IrSe2", "space_group": "P-62m", "property": "electric field gradients and quadrupole couplings", "method": {"name": "r²SCAN", "program": "dft", "known_error": "These runs use's own PAW data, which differ from the ground state's."}, "notes": ["The gradients are for atoms at rest. Vzz is the tensor's principal value of largest size. A coupling is the size of eQVzz/h, for the isotope's tabulated quadrupole moment Q (Stone, IAEA, INDC(NDS)-0833, 2021). A site's number counts its element's sites in the structure's order.", "Spin–orbit coupling is left out, which can move the gradients at and beside Hf and Ir. In our tests it moved some heavy elements' by next to nothing, and Bi's in Bi₂Se₃ by over half."], "caution": "Some of these results are doubtful; see the notes after them.", "values": {"sites": {"Hf1": {"Vzz_1e21_V_per_m2": -27.7, "asymmetry": 0.62, "isotope": "177Hf", "quadrupole_coupling_size_MHz": 2261, "highest_NQR_line_MHz": 465}, "Hf2": {"Vzz_1e21_V_per_m2": -22.0, "asymmetry": 0.61, "isotope": "177Hf", "quadrupole_coupling_size_MHz": 1795, "highest_NQR_line_MHz": 370}, "Ir": {"Vzz_1e21_V_per_m2": 26.7, "asymmetry": 0.0, "Vzz_axis": "along c", "isotope": "191Ir", "quadrupole_coupling_size_MHz": 526, "highest_NQR_line_MHz": 263}, "Se": {"Vzz_1e21_V_per_m2": -6.34, "asymmetry": 0.0}}}, "structure": {"cell": {"a": 7.516, "c": 3.559}, "sites": [["Hf", "3f", 0.4109, 0, 0], ["Hf", "3g", 0.7434, 0, 0.5], ["Ir", "1a", 0, 0, 0], ["Se", "2d", "1/3", "2/3", 0.5]], "relaxed_in": "r²SCAN", "starting_structure": "a guess, made by putting other elements into a known structure and scaling its cell"}, "ground_state": {"method": "r²SCAN", "program": "dft", "energy_above_hull_meV_per_atom": 140, "magnetic_order": "none"}, "notes_on_the_results": {"notes": ["By Löwdin's projections in the DFT code, Ir's d orbitals hold 7.88 electrons, and dxy + dx²−y² − (dxz + dyz)/2 − dz² is +0.03, with z along the axis of Vzz. These counts move charge from anions to cations, so they compare only between sites with like neighbours, and to about 0.03 electron. A positive imbalance makes Vzz more positive, but uneven p orbitals, which aren't counted, often outweigh it.", "The gradient at Ir is less sure than the known error says.", "At Hf1, Hf2 and Se, a coarser mesh of k-points may change the gradient by up to a quarter, or by 0.04 × 10²¹ V/m² where it is small."]}, "run_times": {"this_property": ["r²SCAN single point with electric field gradients (9 atoms, 2,783 k-points): 5.7 min on 4 vCPUs (Intel Xeon).", "r²SCAN single point with electric field gradients on a coarser k-mesh as a check (9 atoms, 1,458 k-points): 1.9 min on 4 vCPUs (Intel Xeon).", "r²SCAN single point (9 atoms, 686 k-points): 92 s on 4 vCPUs (Intel Xeon).", "Together these used 37 vCPU-minutes."]}}